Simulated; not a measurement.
{"series": "Splitting the dimer of MoZ5, in the gas", "what_changes": "the ligand Z", "about": "These values are gathered from the members' own records, and the series may have further members that aren't given here. A pair of members is compared in the methods that have both. The methods disagree on it if two put it in opposite orders, each by more than any stated margin, and it's otherwise too close to tell if one is within that margin. Signs are counted likewise. A percentage is null where the mean size is within the margin. Agreement between methods doesn't show that they're right.", "quantities": [{"quantity": "the reaction's enthalpy at 298 K, in kJ/mol", "methods_and_checks": ["Single points, in Gaussian bases, on PBE0-D3(BJ) structures, with shared vibrational and spin–orbit terms. CCSD(T) is in a triple-zeta basis, with MP2's correction to quadruple zeta. A member may never have been made. The check that follows covers only the members that are marked as within it. On 20 measured enthalpies of splitting dimers (halides of Li, Na, K, Al, Ga, In, Sn and Fe, and Al2Me6), ωB97M-V is off by a mean of 5 kJ/mol (3.1%), and passes the marks that were set beforehand."], "members": [{"member": "MoH5 (Z = H)", "note": "The dimer is bridged by 4 H. ωB97M-V's reaction energy is 63 kJ/mol below CCSD(T)'s 360 (both electronic), so the main value is unsure. Its own record has more doubts.", "ωB97M-V": 287.1, "PBE0-D3(BJ)": 309.5, "r²SCAN-D4": 316.3, "ωB97M(2)": 371.4, "CCSD(T)": 350.6}, {"member": "MoMe5 (Z = Me)", "note": "The lowest dimer found is a loose pair, with no bonded bridge. In ωB97M-V, [MoMe5]2 is a mixture of spins (⟨S²⟩ is 1.02, against 0.00 for a pure singlet), and its energy isn't corrected for that. In ωB97M-V the triplet of [MoMe5]2 is only 0 kJ/mol higher, which is too little to be sure of its spin.", "ωB97M-V": 12.8, "PBE0-D3(BJ)": 15.7, "r²SCAN-D4": 10.9, "ωB97M(2)": 12.3}, {"member": "MoEt5 (Z = Et)", "note": "The lowest dimer found is a loose pair, with no bonded bridge. In ωB97M-V the broken-symmetry singlet (a mixture of spins, with ⟨S²⟩ = 1.02 in ωB97M-V) of [MoEt5]2 is only 0 kJ/mol higher, which is too little to be sure of its spin. ", "ωB97M-V": 25.2, "PBE0-D3(BJ)": 29.8, "r²SCAN-D4": 19.6}, {"member": "MoF5 (Z = F)", "note": "The dimer is bridged by 2 F. In ωB97M-V the broken-symmetry singlet (a mixture of spins, with ⟨S²⟩ = 1.00 in ωB97M-V) of [MoF5]2 is only 0 kJ/mol higher, which is too little to be sure of its spin. ", "ωB97M-V": 119.3, "PBE0-D3(BJ)": 100.1, "r²SCAN-D4": 116.0, "ωB97M(2)": 128.0, "CCSD(T)": 134.3}, {"member": "MoCl5 (Z = Cl)", "note": "The dimer is bridged by 2 Cl. In ωB97M-V the broken-symmetry singlet (a mixture of spins, with ⟨S²⟩ = 1.01 in ωB97M-V) of [MoCl5]2 is only 0 kJ/mol higher, which is too little to be sure of its spin.", "ωB97M-V": 53.0, "PBE0-D3(BJ)": 57.4, "r²SCAN-D4": 51.9, "ωB97M(2)": 73.9, "CCSD(T)": 63.7}, {"member": "MoBr5 (Z = Br)", "note": "The dimer is bridged by 2 Br. In ωB97M-V the broken-symmetry singlet (a mixture of spins, with ⟨S²⟩ = 1.02 in ωB97M-V) of [MoBr5]2 is only 0 kJ/mol higher, which is too little to be sure of its spin.", "ωB97M-V": 38.0, "PBE0-D3(BJ)": 54.7, "r²SCAN-D4": 44.5, "ωB97M(2)": 63.6}, {"member": "MoI5 (Z = I)", "note": "The dimer is bridged by 2 I. In ωB97M-V, [MoI5]2 is a mixture of spins (⟨S²⟩ is 2.17, against 2.00 for a pure triplet), and its energy isn't corrected for that. In ωB97M-V the broken-symmetry singlet (a mixture of spins, with ⟨S²⟩ = 1.18 in ωB97M-V) of [MoI5]2 is only 0 kJ/mol higher, which is too little to be sure of its spin.", "ωB97M-V": 41.4, "PBE0-D3(BJ)": 67.9, "r²SCAN-D4": 38.6, "ωB97M(2)": 74.0}, {"member": "Mo(NH2)5 (Z = NH2, amido)", "note": "The dimer is bridged by 2 NH2. In ωB97M-V, [Mo(NH2)5]2 is a mixture of spins (⟨S²⟩ is 1.02, against 0.00 for a pure singlet), and its energy isn't corrected for that. In ωB97M-V the triplet of [Mo(NH2)5]2 is only 0 kJ/mol higher, which is too little to be sure of its spin. ", "ωB97M-V": 47.2, "PBE0-D3(BJ)": 54.3, "r²SCAN-D4": 53.0, "ωB97M(2)": 64.6}, {"member": "Mo(NMe2)5 (Z = NMe2, dimethylamido)", "note": "The lowest dimer found is a loose pair, with no bonded bridge. In ωB97M-V the broken-symmetry singlet (a mixture of spins, with ⟨S²⟩ = 1.01 in ωB97M-V) of [Mo(NMe2)5]2 is only 0 kJ/mol higher, which is too little to be sure of its spin.", "ωB97M-V": 37.7, "PBE0-D3(BJ)": 32.2, "r²SCAN-D4": 24.9, "ωB97M(2)": 26.3}, {"member": "Mo(OH)5 (Z = OH, hydroxo)", "note": "The dimer is bridged by 2 OH. In ωB97M-V the broken-symmetry singlet (a mixture of spins, with ⟨S²⟩ = 1.01 in ωB97M-V) of [Mo(OH)5]2 is only 0 kJ/mol higher, which is too little to be sure of its spin.", "ωB97M-V": 80.5, "PBE0-D3(BJ)": 64.4, "r²SCAN-D4": 78.7, "ωB97M(2)": 87.6, "CCSD(T)": 92.1}, {"member": "Mo(OMe)5 (Z = OMe, methoxo)", "note": "The dimer is bridged by 2 OMe. In ωB97M-V, [Mo(OMe)5]2 is a mixture of spins (⟨S²⟩ is 1.00, against 0.00 for a pure singlet), and its energy isn't corrected for that. In ωB97M-V the triplet of [Mo(OMe)5]2 is only 0 kJ/mol higher, which is too little to be sure of its spin.", "ωB97M-V": 140.3, "PBE0-D3(BJ)": 111.2, "r²SCAN-D4": 133.2, "ωB97M(2)": 143.7}, {"member": "Mo(OEt)5 (Z = OEt, ethoxo)", "note": "The dimer is bridged by 2 OEt. The methods disagree on the spin of [Mo(OEt)5]2: the broken-symmetry singlet (a mixture of spins, with ⟨S²⟩ = 1.00 in ωB97M-V) is lower in r²SCAN-D4. Every value is for the triplet.", "ωB97M-V": 142.3, "PBE0-D3(BJ)": 110.5, "r²SCAN-D4": 130.5, "ωB97M(2)": 143.9}]}]}